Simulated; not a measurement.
{"material": "amorphous Ga₀.₆Ta₀.₄O₁.₉ on monolayer MoSe₂", "family": "amorphous insulators on monolayer channels", "design": {"channel": "MoSe2", "host": "Ga", "guest": "Ta", "share": 0.4, "nitrogen": 0}, "what": "one periodic stack of amorphous Ga₀.₆Ta₀.₄O₁.₉ and monolayer MoSe₂, with two interfaces", "formula": "Ga26Mo12Ta18H8O88Se24", "method": "A stack is periodic, with one perfect trigonal prismatic sheet of 12 formula units between the two faces of a film of the insulator. The film was melted and quenched alone by the learned potential PET-MAD, with every mass set to 25 u, and four hydrogens on each face, which extra anions balance (two H₂O in an oxide). Restraints kept it within 21 Å, the anions apart, and each hydrogen on an anion near its face. That potential, with D3's dispersion, laid the sheet on the film and set the stack's height. Then r²SCAN+rVV10 relaxed its atoms for up to about eight steps at Γ, and r²SCAN at one other k-point lined up the sheet and the film's middle by the potentials at their atoms. The insulator's edges are medians over 6 cells of the glass alone, which PET-MAD quenched and r²SCAN relaxed. They are from PBE0 with 1/ε∞ of exact exchange, in one snapshot of PET-MAD's zero-point and 300 K vibrations. The sheet is cut from the 2H crystal, as r²SCAN+rVV10 relaxes that. Its edges are the free sheet's in HSE06, each moved as spin–orbit coupling moves r²SCAN's. The code is our DFT code, but for the crystal, the spin–orbit shifts and the glass's ε∞, which are VASP's.", "check_against_measurements": {"summary": "This method failed its check, against 20 barriers for holes by photoemission on MoS₂ and WS₂ of one or more layers. A change of insulator was 1.31 eV off (root mean square), where 0.5 was allowed and predicting no change gives 1.28. The values were 1.0 eV off, and the worst, one each of TiO₂ and ZnO, 2.5 eV. Three changes of channel on silica were 0.95 eV off, against 0.57. Six conduction edges by internal photoemission were from 0.4 eV too low to 1.4 eV too high. These figures are from before hydrogen was tethered to the anions in the melt. The channel's gap, which the barrier for electrons subtracts, is unchecked, as are the density, the permittivity and the bonds.", "properties": {}}, "caveats": ["The barriers rest on the dipoles of the film's faces, which the potential and the assumed amount of hydrogen set, and the standard errors leave that out. The potential feels no long-range field, and nothing keeps a film unpolarised. So a stack's barriers are for the film's middle, between faces whose own can differ by 2 eV. An insulator that is grown on a sheet may meet it quite differently, and its screening of the sheet's gap isn't included.", "A stack has a gap if r²SCAN gives it over 0.3 eV at its one k-point. The others are averaged in, and the mean is unsound if they are the majority.", "By our own rule, a cell is partly crystallised if its cations' strongest Bragg peak is over half a perfect crystal's. Glassy ones have 0.15 to 0.4 of it, and some lie between.", "The hybrid's gaps of these glasses can miss those of real films by about 2 eV either way. Silica's is 9.9 eV against a measured 8.9 (Afanas'ev and Stesmans, 2000).", "The quick quench leaves defects in some films, such as molecules of water, or silicon with under four anions."], "this_stack": {"electron_barrier_ev": 0.603, "hole_barrier_ev": 3.49, "r2scan_gap_at_one_k_point_ev": 2.002}, "mean_of_all_stacks": {"electron_barrier_ev": 0.911, "hole_barrier_ev": 3.182, "percent_with_a_gap": 100.0}, "partly_crystallised": false, "strongest_bragg_peak_of_the_cations": 0.25, "closest_pair_across_without_hydrogen": {"atoms": "Se–O", "angstrom": 3.01}, "hydrogens_on_no_anion": 0, "oxygens_with_two_or_more_hydrogens": 1, "quench_ps": 15.0, "structure_from_learned_potential": {"lattice_angstrom": [[11.46, 0.0, 0.0], [-5.73, 9.924, 0.0], [0.0, 0.0, 25.127]], "sites_fractional": [["Mo", 0.1418, 0.6599, 0.0654], ["Se", 0.8094, 0.3264, 0.9992], ["Se", 0.809, 0.3271, 0.1314], ["Mo", 0.308, 0.9926, 0.065], ["Se", 0.9758, 0.6596, 0.999], ["Se", 0.9749, 0.6599, 0.131], ["Mo", 0.1413, 0.1593, 0.0645], ["Se", 0.8089, 0.8269, 0.9993], ["Se", 0.8083, 0.8259, 0.1308], ["Mo", 0.3081, 0.4939, 0.065], ["Se", 0.9748, 0.1608, 0.9994], ["Se", 0.9756, 0.16, 0.131], ["Mo", 0.475, 0.8264, 0.0658], ["Se", 0.1417, 0.4935, 0.9992], ["Se", 0.1422, 0.4942, 0.1311], ["Mo", 0.4749, 0.3262, 0.0645], ["Se", 0.1419, 0.9926, 0.9989], ["Se", 0.1413, 0.9928, 0.1307], ["Mo", 0.6418, 0.6599, 0.0645], ["Se", 0.3085, 0.3271, 0.9988], ["Se", 0.3069, 0.3261, 0.1298], ["Mo", 0.8089, 0.9933, 0.0652], ["Se", 0.4743, 0.6606, 0.9996], ["Se", 0.476, 0.6594, 0.131], ["Mo", 0.6434, 0.1606, 0.0653], ["Se", 0.309, 0.8261, 0.9995], ["Se", 0.3081, 0.8267, 0.1313], ["Mo", 0.8097, 0.493, 0.0649], ["Se", 0.4758, 0.1595, 0.9992], ["Se", 0.4754, 0.1595, 0.1303], ["Mo", 0.9753, 0.8257, 0.0649], ["Se", 0.6422, 0.4924, 0.9991], ["Se", 0.6427, 0.4939, 0.1295], ["Mo", 0.9755, 0.3274, 0.0655], ["Se", 0.642, 0.9927, 0.9995], ["Se", 0.6427, 0.9936, 0.1314], ["Ta", 0.3208, 0.2727, 0.5539], ["O", 0.2593, 0.6596, 0.5617], ["O", 0.9044, 0.3567, 0.4452], ["Ga", 0.6652, 0.3041, 0.3653], ["O", 0.1657, 0.2855, 0.5477], ["Ta", 0.9804, 0.4266, 0.3006], ["O", 0.6787, 0.157, 0.3828], ["O", 0.4771, 0.1235, 0.5985], ["O", 0.9118, 0.0349, 0.5796], ["O", 0.4799, 0.6541, 0.6677], ["Ta", 0.6148, 0.0895, 0.5448], ["O", 0.9599, 0.1836, 0.4741], ["O", 0.5755, 0.9498, 0.6029], ["Ga", 0.9629, 0.2016, 0.5503], ["Ga", 0.8617, 0.094, 0.7341], ["O", 0.4035, 0.5232, 0.8344], ["O", 0.4774, 0.7108, 0.4958], ["O", 0.9862, 0.6715, 0.441], ["O", 0.8363, 0.129, 0.8026], ["Ta", 0.2856, 0.3643, 0.8036], ["O", 0.0477, 0.5425, 0.707], ["Ga", 0.8017, 0.3605, 0.7647], ["O", 0.9178, 0.797, 0.5531], ["Ga", 0.752, 0.0915, 0.3306], ["O", 0.3119, 0.3472, 0.3105], ["Ta", 0.6299, 0.4137, 0.5002], ["Ta", 0.0668, 0.3865, 0.7053], ["Ga", 0.3984, 0.6302, 0.4269], ["Ga", 0.5566, 0.6508, 0.5445], ["O", 0.1451, 0.2554, 0.8489], ["Ga", 0.3607, 0.7768, 0.507], ["Ga", 0.7903, 0.1622, 0.4406], ["O", 0.5593, 0.7622, 0.3866], ["O", 0.7849, 0.7999, 0.8297], ["Ga", 0.1686, 0.9157, 0.6813], ["O", 0.6685, 0.4036, 0.4253], ["Ga", 0.8719, 0.4971, 0.4324], ["Ga", 0.2327, 0.4462, 0.3225], ["O", 0.7348, 0.3641, 0.6247], ["O", 0.0244, 0.1992, 0.6862], ["O", 0.1821, 0.8881, 0.3743], ["O", 0.3871, 0.8574, 0.3334], ["O", 0.5603, 0.4638, 0.6648], ["Ta", 0.8604, 0.6152, 0.3018], ["O", 0.9477, 0.479, 0.8056], ["Ga", 0.6961, 0.5874, 0.708], ["O", 0.8269, 0.7046, 0.6608], ["O", 0.6474, 0.9397, 0.2944], ["O", 0.4162, 0.3211, 0.4851], ["Ta", 0.0085, 0.0722, 0.4135], ["Ga", 0.3546, 0.3233, 0.4188], ["O", 0.6428, 0.5842, 0.5045], ["Ga", 0.9745, 0.1153, 0.8313], ["Ga", 0.3078, 0.9822, 0.565], ["Ga", 0.0745, 0.3628, 0.4384], ["Ga", 0.4201, 0.8477, 0.7803], ["O", 0.8129, 0.4738, 0.5181], ["O", 0.0741, 0.3782, 0.3644], ["O", 0.6048, 0.2274, 0.5088], ["O", 0.8672, 0.2796, 0.7167], ["O", 0.7585, 0.947, 0.6872], ["O", 0.2499, 0.07, 0.7215], ["O", 0.5566, 0.6446, 0.2978], ["O", 0.2324, 0.4873, 0.4701], ["O", 0.671, 0.7755, 0.5964], ["Ga", 0.1044, 0.0982, 0.7073], ["O", 0.3203, 0.6137, 0.3533], ["Ga", 0.1189, 0.9407, 0.3175], ["O", 0.6751, 0.0337, 0.4873], ["O", 0.2441, 0.7113, 0.7917], ["Ta", 0.495, 0.773, 0.3092], ["O", 0.801, 0.5089, 0.7256], ["Ta", 0.2297, 0.7574, 0.3716], ["O", 0.5725, 0.2827, 0.3054], ["O", 0.4222, 0.9503, 0.5232], ["Ga", 0.8732, 0.4046, 0.5727], ["Ga", 0.2169, 0.4802, 0.5468], ["Ta", 0.5954, 0.6887, 0.8259], ["O", 0.483, 0.8751, 0.711], ["O", 0.8435, 0.4545, 0.3535], ["O", 0.9903, 0.7892, 0.2849], ["O", 0.1602, 0.8212, 0.5255], ["O", 0.2649, 0.067, 0.2788], ["O", 0.1371, 0.4567, 0.2649], ["O", 0.6024, 0.6319, 0.8981], ["O", 0.7165, 0.5795, 0.2552], ["O", 0.2981, 0.7361, 0.4382], ["O", 0.2366, 0.8669, 0.6253], ["O", 0.1491, 0.4049, 0.7688], ["O", 0.0292, 0.394, 0.5594], ["Ta", 0.5828, 0.8505, 0.6592], ["Ta", 0.0655, 0.651, 0.7793], ["O", 0.3846, 0.2094, 0.3785], ["O", 0.8563, 0.2431, 0.2925], ["O", 0.9346, 0.9994, 0.8876], ["O", 0.5144, 0.2078, 0.7016], ["O", 0.0416, 0.0308, 0.3469], ["Ta", 0.5546, 0.294, 0.6347], ["O", 0.977, 0.5824, 0.6076], ["O", 0.3337, 0.3828, 0.7266], ["Ga", 0.1372, 0.71, 0.5827], ["O", 0.4092, 0.9987, 0.7947], ["O", 0.768, 0.6416, 0.3599], ["O", 0.9072, 0.5053, 0.2552], ["O", 0.17, 0.2418, 0.4217], ["O", 0.2061, 0.4499, 0.6513], ["O", 0.0183, 0.7521, 0.8241], ["Ta", 0.3872, 0.2354, 0.3053], ["O", 0.3384, 0.2782, 0.6308], ["O", 0.082, 0.621, 0.3346], ["O", 0.3723, 0.2558, 0.8073], ["O", 0.9996, 0.9389, 0.4559], ["O", 0.8454, 0.0699, 0.3888], ["Ga", 0.9302, 0.6128, 0.6738], ["O", 0.0404, 0.9604, 0.6539], ["O", 0.6127, 0.6153, 0.762], ["O", 0.994, 0.0448, 0.765], ["O", 0.7987, 0.2077, 0.5689], ["Ga", 0.0081, 0.7984, 0.4894], ["O", 0.0607, 0.7586, 0.7167], ["O", 0.633, 0.2706, 0.794], ["Ta", 0.8722, 0.8689, 0.6076], ["O", 0.4565, 0.5045, 0.4056], ["O", 0.5299, 0.3699, 0.5678], ["O", 0.5321, 0.8076, 0.8173], ["Ta", 0.3821, 0.4642, 0.6598], ["O", 0.3915, 0.5013, 0.5737], ["O", 0.2415, 0.0904, 0.5463], ["O", 0.3931, 0.7174, 0.245], ["Ta", 0.4544, 0.1688, 0.7721], ["Ga", 0.6082, 0.6339, 0.3674], ["O", 0.4722, 0.347, 0.2299], ["H", 0.5634, 0.4239, 0.2376], ["H", 0.3043, 0.6417, 0.2378], ["H", 0.4872, 0.2948, 0.2029], ["H", 0.6546, 0.6148, 0.2666], ["H", 0.6896, 0.6789, 0.9148], ["H", 0.9445, 0.7711, 0.8227], ["H", 0.0165, 0.0079, 0.9018], ["H", 0.8431, 0.8722, 0.8561]]}, "structure_after_r2scan": {"lattice_angstrom": [[11.46, 0.0, 0.0], [-5.73, 9.924, 0.0], [0.0, 0.0, 25.127]], "sites_fractional": [["Mo", 0.1203, 0.6555, 0.0618], ["Se", 0.7873, 0.3212, 0.9959], ["Se", 0.7873, 0.3215, 0.1288], ["Mo", 0.2863, 0.9874, 0.0619], ["Se", 0.9533, 0.6545, 0.9955], ["Se", 0.954, 0.6555, 0.1283], ["Mo", 0.1195, 0.155, 0.0614], ["Se", 0.7868, 0.8218, 0.9956], ["Se", 0.7864, 0.8212, 0.1279], ["Mo", 0.2868, 0.4886, 0.0614], ["Se", 0.953, 0.1563, 0.9958], ["Se", 0.9535, 0.1547, 0.1282], ["Mo", 0.4534, 0.8215, 0.062], ["Se", 0.1196, 0.4883, 0.9956], ["Se", 0.1209, 0.4893, 0.128], ["Mo", 0.4523, 0.3209, 0.0618], ["Se", 0.1201, 0.9878, 0.9958], ["Se", 0.1193, 0.988, 0.1279], ["Mo", 0.62, 0.6551, 0.0613], ["Se", 0.2868, 0.3218, 0.9951], ["Se", 0.2847, 0.3215, 0.1274], ["Mo", 0.787, 0.9885, 0.0618], ["Se", 0.4533, 0.6555, 0.9954], ["Se", 0.4538, 0.6543, 0.1276], ["Mo", 0.6211, 0.1552, 0.0622], ["Se", 0.2871, 0.8215, 0.9956], ["Se", 0.2866, 0.8212, 0.1283], ["Mo", 0.7883, 0.4878, 0.0622], ["Se", 0.4537, 0.1544, 0.996], ["Se", 0.4531, 0.1538, 0.1279], ["Mo", 0.953, 0.821, 0.0618], ["Se", 0.6206, 0.4861, 0.9965], ["Se", 0.6215, 0.4895, 0.1268], ["Mo", 0.9536, 0.3218, 0.0623], ["Se", 0.6202, 0.9884, 0.9958], ["Se", 0.6205, 0.9878, 0.1283], ["Ta", 0.3272, 0.2746, 0.5535], ["O", 0.2651, 0.6609, 0.5637], ["O", 0.9096, 0.3593, 0.4461], ["Ga", 0.6682, 0.3051, 0.3657], ["O", 0.1712, 0.2872, 0.5495], ["Ta", 0.9884, 0.4296, 0.3011], ["O", 0.6843, 0.1597, 0.3836], ["O", 0.4822, 0.1243, 0.6008], ["O", 0.9183, 0.0366, 0.5802], ["O", 0.4846, 0.6558, 0.6682], ["Ta", 0.6203, 0.0909, 0.5456], ["O", 0.9659, 0.1868, 0.4757], ["O", 0.5811, 0.951, 0.6045], ["Ga", 0.9687, 0.204, 0.5519], ["Ga", 0.8728, 0.0989, 0.7319], ["O", 0.403, 0.5282, 0.8314], ["O", 0.484, 0.7128, 0.4977], ["O", 0.9932, 0.672, 0.4428], ["O", 0.8383, 0.1246, 0.8005], ["Ta", 0.2885, 0.3657, 0.8034], ["O", 0.0535, 0.5462, 0.7075], ["Ga", 0.8079, 0.3614, 0.7652], ["O", 0.925, 0.7989, 0.5551], ["Ga", 0.7592, 0.0941, 0.3317], ["O", 0.3152, 0.3454, 0.3159], ["Ta", 0.6367, 0.4163, 0.5013], ["Ta", 0.0726, 0.3898, 0.7029], ["Ga", 0.4033, 0.6303, 0.4291], ["Ga", 0.5644, 0.6531, 0.5457], ["O", 0.1479, 0.2626, 0.8491], ["Ga", 0.3666, 0.7776, 0.5091], ["Ga", 0.7965, 0.1651, 0.4414], ["O", 0.5646, 0.7624, 0.3885], ["O", 0.7895, 0.7994, 0.8313], ["Ga", 0.174, 0.918, 0.6835], ["O", 0.676, 0.405, 0.4265], ["Ga", 0.8776, 0.499, 0.4307], ["Ga", 0.2383, 0.4477, 0.3245], ["O", 0.7388, 0.3655, 0.6256], ["O", 0.0309, 0.204, 0.6821], ["O", 0.1872, 0.8883, 0.3754], ["O", 0.395, 0.8598, 0.3371], ["O", 0.5675, 0.4683, 0.6649], ["Ta", 0.8587, 0.6134, 0.3009], ["O", 0.9547, 0.4788, 0.8057], ["Ga", 0.7028, 0.5906, 0.7089], ["O", 0.8349, 0.7083, 0.662], ["O", 0.6542, 0.9408, 0.2968], ["O", 0.4223, 0.3215, 0.4852], ["Ta", 0.0141, 0.073, 0.4151], ["Ga", 0.3607, 0.3224, 0.4181], ["O", 0.6507, 0.5874, 0.5057], ["Ga", 0.9804, 0.1194, 0.8306], ["Ga", 0.3136, 0.9831, 0.567], ["Ga", 0.08, 0.3642, 0.4399], ["Ga", 0.4295, 0.8507, 0.7831], ["O", 0.8178, 0.4754, 0.5202], ["O", 0.0793, 0.3781, 0.3662], ["O", 0.6103, 0.2291, 0.5106], ["O", 0.8729, 0.282, 0.7158], ["O", 0.772, 0.9484, 0.6854], ["O", 0.2603, 0.0756, 0.7213], ["O", 0.5582, 0.6424, 0.2996], ["O", 0.2372, 0.4878, 0.4725], ["O", 0.6782, 0.7767, 0.5978], ["Ga", 0.1208, 0.1121, 0.7047], ["O", 0.3258, 0.6141, 0.3563], ["Ga", 0.1226, 0.9397, 0.3187], ["O", 0.6807, 0.036, 0.4881], ["O", 0.253, 0.7126, 0.7913], ["Ta", 0.5008, 0.7749, 0.3117], ["O", 0.8062, 0.5109, 0.7266], ["Ta", 0.236, 0.7581, 0.3741], ["O", 0.5808, 0.2936, 0.3053], ["O", 0.4278, 0.9513, 0.5248], ["Ga", 0.8779, 0.4061, 0.5742], ["Ga", 0.2221, 0.4814, 0.5493], ["Ta", 0.6008, 0.6898, 0.8263], ["O", 0.4999, 0.8788, 0.7145], ["O", 0.8483, 0.456, 0.3536], ["O", 0.991, 0.7883, 0.2872], ["O", 0.1657, 0.822, 0.5274], ["O", 0.2701, 0.0666, 0.2812], ["O", 0.1445, 0.4567, 0.2661], ["O", 0.6021, 0.614, 0.8945], ["O", 0.7162, 0.58, 0.2548], ["O", 0.3031, 0.7361, 0.4408], ["O", 0.241, 0.8676, 0.6271], ["O", 0.1511, 0.4043, 0.7665], ["O", 0.0342, 0.3959, 0.5612], ["Ta", 0.5927, 0.8528, 0.6602], ["Ta", 0.0735, 0.6516, 0.7798], ["O", 0.3975, 0.2111, 0.3794], ["O", 0.8631, 0.2459, 0.2941], ["O", 0.9418, 0.0002, 0.885], ["O", 0.5233, 0.2162, 0.7037], ["O", 0.0484, 0.0325, 0.3488], ["Ta", 0.5587, 0.2956, 0.6359], ["O", 0.9822, 0.5835, 0.6089], ["O", 0.3332, 0.3775, 0.7254], ["Ga", 0.1429, 0.7112, 0.5846], ["O", 0.4139, 0.0005, 0.795], ["O", 0.7706, 0.6387, 0.3609], ["O", 0.9143, 0.5081, 0.2564], ["O", 0.1767, 0.2413, 0.4238], ["O", 0.2142, 0.4544, 0.6498], ["O", 0.0258, 0.7516, 0.8249], ["Ta", 0.3924, 0.2368, 0.3058], ["O", 0.3454, 0.2796, 0.631], ["O", 0.0922, 0.6204, 0.3365], ["O", 0.379, 0.2601, 0.8086], ["O", 0.0051, 0.9389, 0.4573], ["O", 0.852, 0.073, 0.3902], ["Ga", 0.9365, 0.6154, 0.6751], ["O", 0.0496, 0.9655, 0.6546], ["O", 0.6155, 0.621, 0.7606], ["O", 0.0124, 0.0619, 0.7633], ["O", 0.8039, 0.2088, 0.5704], ["Ga", 0.0138, 0.7992, 0.4911], ["O", 0.0663, 0.7611, 0.7185], ["O", 0.6397, 0.2716, 0.7952], ["Ta", 0.8797, 0.8723, 0.6093], ["O", 0.4624, 0.5051, 0.4082], ["O", 0.5349, 0.371, 0.5683], ["O", 0.5384, 0.8112, 0.822], ["Ta", 0.3896, 0.4663, 0.6598], ["O", 0.399, 0.5027, 0.5744], ["O", 0.249, 0.0922, 0.5475], ["O", 0.3956, 0.7178, 0.249], ["Ta", 0.46, 0.172, 0.7738], ["Ga", 0.6117, 0.6326, 0.3686], ["O", 0.4649, 0.3452, 0.2302], ["H", 0.559, 0.4192, 0.2336], ["H", 0.3126, 0.6384, 0.2386], ["H", 0.463, 0.2912, 0.1998], ["H", 0.6529, 0.6139, 0.2672], ["H", 0.69, 0.6477, 0.91], ["H", 0.9519, 0.7705, 0.8252], ["H", 0.0222, 0.0082, 0.9009], ["H", 0.8499, 0.8746, 0.8573]]}, "definitions": "The barrier for holes is the channel's valence edge less the insulator's, and that for electrons is the insulator's conduction edge less the channel's. By our own rule, the glass's valence edge passes over one filled level for every 20 anions, which in oxides usually puts it 0.2 to 0.7 eV under the highest, and with nitrogen can put it further. Its conduction edge passes over up to as many empty levels that are spread over fewer than ten atoms.", "run_times": ["r²SCAN and HSE06 on the channel in our DFT code, 2 runs (3 to 12 atoms): 10 to 58 s each on 16 vCPUs (AMD EPYC).", "melt, quench and vibrations of the glass with PET-MAD, 6 runs (110 atoms): 1,133 to 1,298 s each on 4 vCPUs (Intel Xeon).", "r²SCAN relaxation of the glass in our DFT code, 6 runs (110 atoms): 248 to 396 s each on 16 vCPUs (AMD EPYC, Intel Xeon).", "levels of the glass in our DFT code, once with HSE06 and twice with dielectric-dependent PBE0, 6 runs (110 atoms): 344 to 570 s each on 16 vCPUs (AMD EPYC).", "melt and quench of the film with PET-MAD, 16 runs (140 atoms): 1,173 to 3,253 s each on 4 vCPUs (AMD EPYC, Intel Xeon).", "relaxation of the sheet on the film with PET-MAD and D3, 16 runs (176 atoms): 311 to 1,115 s each on 4 vCPUs (AMD EPYC, Intel Xeon).", "r²SCAN+rVV10 relaxation of the stack in our DFT code, 16 runs (176 atoms): 82 to 268 s each on 16 vCPUs (AMD EPYC, Intel Xeon)."]}